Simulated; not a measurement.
{"formula": "Ba3Mg2Cu2P4", "space_group": "P-3m1", "property": "band gap under pressure", "method": {"name": "r²SCAN, from cells of slightly less and more volume with the shape and atoms relaxed, at 0 K", "program": "dft", "known_error": "In our tests of r²SCAN on nine mostly stiff crystals without moments, the gap's dE/d ln V was on average 1.0 eV from the measured one and its dE/dP 7 meV per GPa, though a soft crystal's error per GPa can be many times that."}, "caution": "Some of these results are doubtful; see the notes after them.", "structure": {"cell": {"a": 4.276, "c": 16.753}, "sites": [["Ba", "1a", 0, 0, 0], ["Ba", "2c", 0, 0, 0.2706], ["Mg", "2d", "1/3", "2/3", 0.4442], ["Cu", "2d", "1/3", "2/3", 0.8645], ["P", "2d", "1/3", "2/3", 0.1353], ["P", "2d", "1/3", "2/3", 0.6018]], "relaxed_in": "r²SCAN", "starting_structure": "a calculated one, made by putting other elements into a structure from the Materials Project or the Crystallography Open Database and relaxing it with the learned potential PET-OMat"}, "values": {"gap_slope_with_pressure_meV_per_GPa": -22.5, "gap_slope_with_log_volume_eV": 1.33, "least_direct_gap_slope_with_log_volume_eV": 0.34, "hydrostatic_bulk_modulus_GPa": 59.1}, "ground_state": {"method": "r²SCAN", "program": "dft", "energy_above_hull_meV_per_atom": 8, "band_gap_eV": 0.28, "magnetic_order": "none"}, "notes_on_the_results": {"notes": ["With 1% less and more volume (steps of 0.01 in ln V), and the shape and atoms relaxed, the pressure changes by +0.60 and −0.58 GPa, which is a bulk modulus of 59.1 GPa. Each 1% of volume changes a by 0.33% and c by 0.34%.", "The r²SCAN gap changes by −14 meV when squeezed and by +13 meV when stretched, so dE/d ln V is 1.33 eV and dE/dP is −22.5 meV per GPa.", "The least direct gap changes by −4 meV when squeezed and by +2 meV when stretched, so its dE/d ln V is 0.34 eV and its dE/dP is −5.8 meV per GPa.", "A slope of under 1 eV in the volume is within the method's error, so even its sign is unsure.", "The remaining notes are on the crystal's structure and ground state.", "In r²SCAN, a gap as narrow as this crystal's is often half the real one, or less."]}, "run_times": {"this_property": ["r²SCAN relaxation in a fixed cell, 5 runs (11 atoms, 225 k-points): from 6 s (1 step) to 10 s (3 steps) on 16 vCPUs (AMD EPYC), summing to 43 s.", "r²SCAN single point with band energies, 3 runs (11 atoms): from 9 s (144 k-points, bands at 96 k-points) to 12 s (98 k-points, bands at 80 k-points) on 16 vCPUs (AMD EPYC), summing to 33 s.", "Together these used 20 vCPU-minutes."]}}